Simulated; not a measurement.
{"material": "amorphous SiO₂/largely crystalline HfO₂ with an oxide layer of 75% Ag and 25% B", "family": "dipole layers between amorphous silica and largely crystalline hafnia", "design": {"dopant": "B", "codopant": "Ag", "share": 75}, "added_cations_1e14_per_cm2": {"Ag": 5.44, "B": 1.81}, "method": "Learned potentials made this structure. NEP89 quenched the two films, and PET-MAD relaxed them, and then, with every mass set to 25 u, melted the middle of the stack at 5000 K, held it at 3200 K for 4.5 ps, cooled it to 1400 K in 9 ps and then to 100 K, and relaxed it. r²SCAN at 500 eV (PAW, Γ point, dipole correction) then relaxed it for up to 12 steps, towards 0.12 eV/Å. Atoms tagged 0 stayed where the potentials put them, and those tagged 2 moved as one body. The undoped stacks' and crystalline oxides' values were calculated beforehand in the DFT code, with the same PAW files. A threshold shift is the vacuum step of a blank, which is the same stack with a layer of HfO₂, less this stack's.", "check_against_measurements": "This method missed its check: for six elements, differences between mean shifts were 0.32 V off, where 0.25 was allowed and predicting no change gives 0.44. That supports a large change's direction, and not its size. The other quantities are unchecked. No measured shift was compared for Ag. No measured shift was compared for B.", "limits": "There is no silicon channel, gate metal or fixed charge, and the layer was put at the interface by hand. The potentials have no explicit long-range electrostatics. PET-MAD's energies favour large dipoles more than r²SCAN's do, so it probably exaggerates differences between layers. The slab's free faces can set its gap. The melt's height is fixed by an assumed volume for each oxide, which the added thickness mostly repeats.", "note": "This is one small glass. Its step scatters from glass to glass by 0.6 to 1.2 V, depending on the layer, so only the mean of many is a prediction. A state's shares are as the DFT code divides it among the atoms, and another division would give other shares.", "zero_of_the_shifts": "The blank only adds HfO₂ to HfO₂, which should shift nothing, yet its vacuum step lies 0.26 ± 0.05 V from that of the stack with no layer, for an unknown cause. So the zero of these shifts is unsure by about that much, and those from the blank were mostly more negative than the measured ones.", "threshold_shift_of_all_cells_V": {"mean": -0.777, "standard_error": 0.094, "cells": 124, "mean_from_the_stack_with_no_layer": -0.51}, "r2SCAN": {"vacuum_step_hafnia_less_silica_eV": 0.172, "slab_gap_eV": 2.946, "highest_filled_state_shares": {"O": 0.53, "Si": 0.0, "Hf": 0.03, "Ag": 0.44, "B": 0.0}, "lowest_empty_state_shares": {"O": 0.46, "Si": 0.05, "Hf": 0.06, "Ag": 0.42, "B": 0.0}, "threshold_shift_V": -1.123, "largest_force_left_eV_per_angstrom": 0.104, "dopants": {"Ag": {"effective_coordination_number": 3.15, "oxygen_bond_angstrom": 2.316, "share_of_its_oxygens_on_Si": 0.33, "share_of_its_oxygens_on_Hf": 0.72}, "B": {"effective_coordination_number": 2.97, "oxygen_bond_angstrom": 1.377, "share_of_its_oxygens_on_Si": 0.0, "share_of_its_oxygens_on_Hf": 1.0}}, "Si_O_Si_bridges": 46, "oxygens_on_one_Si": 4, "O_O_bonds": 0}, "structure_from_the_learned_potentials": {"cell_angstrom": [10.5, 10.5, 29.0], "elements": "O O O O Si O O Si O O O Si O O Si O O Si O O O O O O O O O O Si O Si O Si O O Si O Si O O O O Si O Si O O Si O O Si Si Si O O Si O O O O O Si Si O Si Si O Si Si Si O O O O O O O O O O Hf Hf Hf Hf Hf O Hf O O Hf Hf O O O O O O O O Hf O O O Hf Hf O Hf O O Hf Hf O Hf O O Hf O O O O O O Hf O O Hf Hf Hf O O Hf Hf Hf O Hf O O O O O O O O O O Ag O Ag O Ag O B O Ag Ag B Ag O", "tags": "01000010101100001000110010110110011101110110101010101000111111100011011021212121222121112212122222112212122111122221211112211211211122221111122111111111111111", "positions_angstrom": [[1.927, 1.31, 7.873], [8.418, 8.377, 12.528], [3.949, 4.829, 6.102], [0.362, 1.265, 5.752], [1.901, 1.433, 6.24], [4.692, 8.739, 5.618], [7.019, 6.175, 12.526], [2.369, 4.428, 6.232], [1.28, 1.678, 12.372], [0.579, 6.617, 7.676], [9.776, 6.136, 12.116], [5.618, 5.344, 12.174], [9.398, 4.539, 7.453], [5.057, 4.369, 8.303], [8.849, 8.543, 6.298], [2.846, 0.21, 5.726], [1.024, 9.534, 12.321], [0.757, 1.27, 8.99], [10.086, 7.746, 5.577], [2.122, 8.178, 6.097], [9.398, 0.386, 12.51], [9.277, 3.673, 11.774], [7.41, 8.107, 5.665], [7.438, 3.297, 8.678], [5.622, 2.297, 10.045], [5.612, 6.641, 6.912], [5.005, 7.934, 9.767], [2.63, 8.23, 10.79], [5.364, 5.053, 6.872], [1.363, 4.246, 11.713], [4.448, 1.379, 10.651], [6.166, 9.104, 7.736], [8.04, 3.655, 7.201], [3.13, 2.327, 10.628], [10.446, 5.166, 9.756], [9.116, 8.252, 9.476], [9.86, 1.13, 8.185], [0.485, 0.424, 13.021], [4.628, 0.99, 12.217], [0.661, 2.534, 9.949], [2.357, 2.89, 5.679], [8.627, 9.663, 10.176], [8.339, 6.856, 11.858], [6.804, 4.389, 6.391], [1.663, 2.719, 11.225], [1.598, 4.3, 7.688], [4.783, 8.862, 12.218], [5.981, 8.136, 6.428], [6.928, 10.498, 11.875], [1.528, 5.65, 5.477], [5.527, 10.21, 12.684], [9.491, 1.085, 6.598], [6.039, 3.729, 9.433], [8.904, 10.156, 6.146], [3.611, 9.394, 7.924], [0.962, 7.053, 6.159], [5.078, 4.403, 13.383], [0.144, 8.145, 10.045], [8.223, 7.104, 10.238], [1.2, 10.48, 9.9], [6.097, 4.644, 10.76], [8.399, 9.84, 11.779], [4.159, 7.829, 11.157], [8.875, 8.168, 7.872], [4.966, 9.235, 8.815], [0.256, 5.11, 8.191], [4.394, 6.358, 11.775], [10.328, 4.789, 11.335], [3.306, 9.262, 6.325], [1.26, 9.096, 10.759], [4.722, 0.022, 9.798], [8.444, 2.309, 6.378], [2.579, 6.575, 23.461], [2.756, 0.045, 19.893], [2.575, 1.326, 23.464], [5.376, 6.94, 17.777], [6.076, 9.015, 23.519], [4.45, 10.439, 17.916], [4.324, 1.365, 21.509], [6.078, 8.709, 16.378], [9.577, 5.204, 21.989], [4.327, 2.618, 23.093], [0.828, 7.867, 23.091], [9.311, 4.219, 17.318], [7.826, 7.868, 23.091], [9.532, 2.744, 15.892], [0.756, 6.593, 19.36], [9.38, 0.041, 19.763], [7.826, 1.368, 21.508], [0.827, 2.617, 23.092], [2.311, 9.969, 17.98], [2.577, 9.016, 23.523], [7.972, 0.302, 17.565], [0.828, 4.089, 21.703], [0.823, 1.366, 21.507], [2.577, 3.767, 23.521], [9.576, 6.572, 23.461], [7.824, 6.617, 21.506], [7.69, 5.514, 17.742], [0.828, 1.842, 16.257], [6.075, 6.574, 23.461], [9.577, 3.763, 23.514], [0.449, 0.024, 17.337], [2.579, 10.454, 21.994], [9.297, 9.384, 17.994], [6.076, 1.325, 23.464], [6.077, 5.204, 21.99], [3.834, 4.968, 16.792], [9.578, 5.343, 19.822], [7.958, 6.552, 19.44], [4.256, 1.326, 19.373], [7.826, 9.341, 21.703], [6.077, 10.454, 21.993], [9.577, 9.012, 23.514], [6.077, 3.766, 23.518], [7.898, 1.303, 19.341], [4.325, 6.615, 21.504], [8.113, 3.035, 18.48], [2.988, 9.36, 16.091], [2.514, 1.677, 17.881], [9.318, 5.627, 15.653], [4.326, 4.088, 21.704], [4.326, 7.866, 23.091], [5.868, 10.054, 14.211], [2.338, 3.174, 15.756], [7.827, 2.618, 23.092], [4.385, 3.58, 15.18], [5.716, 4.872, 17.945], [4.327, 9.339, 21.704], [2.244, 5.154, 19.457], [2.556, 3.776, 17.929], [4.761, 10.219, 15.932], [9.578, 10.454, 21.991], [0.831, 9.34, 21.705], [2.577, 5.203, 21.991], [7.826, 4.09, 21.702], [6.078, 0.604, 19.847], [4.465, 3.279, 18.751], [6.237, 5.4, 19.874], [9.617, 7.875, 19.338], [7.31, 8.225, 18.355], [9.577, 1.322, 23.464], [0.826, 6.615, 21.507], [9.562, 7.947, 16.446], [4.64, 1.658, 15.4], [7.831, 8.266, 14.911], [0.563, 3.335, 17.817], [3.206, 7.138, 16.58], [1.87, 8.134, 18.654], [7.794, 2.218, 11.291], [0.166, 6.039, 17.452], [9.852, 6.602, 16.423], [0.624, 0.657, 14.59], [7.181, 1.857, 16.174], [9.275, 3.479, 13.906], [6.252, 7.979, 17.506], [3.984, 7.61, 19.551], [6.056, 3.833, 16.224]]}, "structure_after_r2SCAN": {"cell_angstrom": [10.5, 10.5, 29.0], "elements": "O O O O Si O O Si O O O Si O O Si O O Si O O O O O O O O O O Si O Si O Si O O Si O Si O O O O Si O Si O O Si O O Si Si Si O O Si O O O O O Si Si O Si Si O Si Si Si O O O O O O O O O O Hf Hf Hf Hf Hf O Hf O O Hf Hf O O O O O O O O Hf O O O Hf Hf O Hf O O Hf Hf O Hf O O Hf O O O O O O Hf O O Hf Hf Hf O O Hf Hf Hf O Hf O O O O O O O O O O Ag O Ag O Ag O B O Ag Ag B Ag O", "tags": "01000010101100001000110010110110011101110110101010101000111111100011011021212121222121112212122222112212122111122221211112211211211122221111122111111111111111", "positions_angstrom": [[1.927, 1.31, 7.873], [8.489, 8.407, 12.466], [3.949, 4.829, 6.102], [0.362, 1.265, 5.752], [1.901, 1.433, 6.24], [4.692, 8.739, 5.618], [7.082, 6.213, 12.489], [2.369, 4.428, 6.232], [1.27, 1.655, 12.35], [0.579, 6.617, 7.676], [9.831, 6.154, 12.101], [5.707, 5.372, 12.117], [9.398, 4.539, 7.453], [5.057, 4.369, 8.303], [8.849, 8.543, 6.298], [2.846, 0.21, 5.726], [0.997, 9.503, 12.269], [0.757, 1.27, 8.99], [10.086, 7.746, 5.577], [2.122, 8.178, 6.097], [9.402, 0.404, 12.524], [9.253, 3.702, 11.736], [7.41, 8.107, 5.665], [7.438, 3.297, 8.678], [5.608, 2.34, 10.06], [5.612, 6.641, 6.912], [5.041, 7.945, 9.77], [2.69, 8.252, 10.797], [5.364, 5.053, 6.872], [1.36, 4.23, 11.717], [4.462, 1.386, 10.648], [6.166, 9.104, 7.736], [8.04, 3.655, 7.201], [3.127, 2.305, 10.645], [10.467, 5.163, 9.752], [9.203, 8.242, 9.456], [9.86, 1.13, 8.185], [0.501, 0.388, 13.004], [4.714, 0.99, 12.2], [0.665, 2.536, 9.94], [2.357, 2.89, 5.679], [8.805, 9.679, 10.136], [8.404, 6.881, 11.833], [6.804, 4.389, 6.391], [1.659, 2.706, 11.224], [1.598, 4.3, 7.688], [4.846, 8.879, 12.224], [5.981, 8.136, 6.428], [6.976, 10.479, 11.64], [1.528, 5.65, 5.477], [5.662, 10.219, 12.593], [9.491, 1.085, 6.598], [6.054, 3.743, 9.424], [8.904, 10.156, 6.146], [3.611, 9.394, 7.924], [0.962, 7.053, 6.159], [5.22, 4.349, 13.258], [0.244, 8.094, 9.97], [8.287, 7.117, 10.212], [1.22, 10.474, 9.876], [6.178, 4.717, 10.689], [8.47, 9.861, 11.713], [4.212, 7.844, 11.172], [8.875, 8.168, 7.872], [4.966, 9.235, 8.815], [0.256, 5.11, 8.191], [4.451, 6.371, 11.778], [10.341, 4.791, 11.331], [3.306, 9.262, 6.325], [1.3, 9.083, 10.722], [4.726, 0.042, 9.772], [8.444, 2.309, 6.378], [2.9, 6.494, 23.251], [3.085, -0.052, 19.691], [2.896, 1.245, 23.254], [5.695, 6.846, 17.557], [6.398, 8.934, 23.31], [4.761, 10.37, 17.725], [4.645, 1.284, 21.3], [6.377, 8.633, 16.182], [9.899, 5.123, 21.78], [4.648, 2.538, 22.884], [1.149, 7.786, 22.881], [9.628, 4.198, 17.233], [8.147, 7.787, 22.881], [9.818, 2.725, 15.809], [1.082, 6.549, 19.171], [9.674, -0.025, 19.563], [8.147, 1.287, 21.299], [1.148, 2.536, 22.882], [2.632, 9.885, 17.791], [2.899, 8.935, 23.313], [8.304, 0.256, 17.356], [1.15, 4.008, 21.493], [1.144, 1.286, 21.298], [2.899, 3.686, 23.311], [9.897, 6.491, 23.252], [8.145, 6.536, 21.297], [7.995, 5.482, 17.531], [1.093, 1.796, 16.188], [6.396, 6.493, 23.252], [9.898, 3.682, 23.305], [0.773, -0.05, 17.216], [2.901, 10.373, 21.785], [9.617, 9.33, 17.825], [6.398, 1.244, 23.254], [6.398, 5.123, 21.781], [4.124, 4.886, 16.646], [9.886, 5.259, 19.56], [8.266, 6.494, 19.242], [4.564, 1.251, 19.188], [8.148, 9.26, 21.494], [6.398, 10.373, 21.784], [9.899, 8.931, 23.305], [6.399, 3.685, 23.308], [8.191, 1.248, 19.135], [4.646, 6.534, 21.295], [8.327, 3.003, 18.292], [3.292, 9.311, 15.868], [2.816, 1.609, 17.728], [9.661, 5.561, 15.5], [4.648, 4.008, 21.494], [4.648, 7.785, 22.882], [6.215, 10.088, 14.054], [2.582, 3.101, 15.619], [8.149, 2.538, 22.882], [4.617, 3.495, 15.058], [6.046, 4.777, 17.758], [4.648, 9.258, 21.495], [2.565, 5.095, 19.309], [2.857, 3.716, 17.8], [5.063, 10.152, 15.772], [9.9, 10.373, 21.782], [1.152, 9.259, 21.495], [2.899, 5.122, 21.781], [8.148, 4.009, 21.493], [6.394, 0.531, 19.628], [4.767, 3.202, 18.573], [6.557, 5.326, 19.669], [9.938, 7.803, 19.15], [7.613, 8.162, 18.161], [9.898, 1.241, 23.254], [1.147, 6.534, 21.297], [9.967, 7.886, 16.28], [4.884, 1.579, 15.246], [8.259, 8.39, 14.881], [0.857, 3.25, 17.735], [3.546, 7.073, 16.27], [2.219, 8.046, 18.439], [7.74, 2.25, 11.417], [0.556, 5.969, 17.259], [10.228, 6.533, 16.243], [0.715, 0.564, 14.558], [7.515, 1.765, 15.872], [9.321, 3.461, 13.876], [6.561, 7.896, 17.306], [4.315, 7.514, 19.339], [6.334, 3.741, 16.031]]}, "run_times": ["melt and quench of 2 cells with the learned potential PET-MAD, 64 runs (158 atoms): 3,214 to 6,331 s each on 4 vCPUs (AMD EPYC, Intel Xeon).", "r²SCAN relaxation, 126 runs (158 atoms): 135 to 856 s each on 16 vCPUs (AMD EPYC, Intel Xeon).", "HSE06 single point, 4 runs (158 atoms): 378 to 540 s each on 16 vCPUs (AMD EPYC)."]}